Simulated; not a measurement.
{"formula": "Co2Ge3", "space_group": "C2/c", "property": "Bader charges", "method": {"name": "r²SCAN, with Bader's analysis of the density", "program": "our DFT code", "known_error": "In our tests on over 100 crystals, our DFT code's and VASP's mean charges of an element differed by 0.01 e in the median, and by about 0.3 e at most, in perchlorates, where our DFT code's match a calculation with all the electrons."}, "notes": ["Sites are numbered by element in the order of the structure's list, and are given only where an element's atoms differ by 0.05 e or more.", "A Bader charge is not an oxidation state: in a salt it's usually smaller, and in an alloy it also counts how the atoms share the space.", "Our own script averages the atoms' charges, and gives any maximum of the density on a bond between two like atoms of a non-metal or metalloid to those atoms.", "Electrons between the atoms, as in an electride, count as an atom's unless the density has a maximum there.", "The remaining notes are on the crystal's structure and ground state.", "r²SCAN puts the magnetic metals Cr, Fe and Co too low in energy beside many of their compounds, so one that has been made can seem unstable, most of all where that element is among its competing phases.", "r²SCAN can give a metal moments that are too large, or that the real one lacks, and can choose the wrong order."], "caution": "The crystal's structure or ground state is in some doubt; see the notes after the results.", "structure": {"cell": {"a": 10.642, "b": 5.028, "c": 6.588, "beta": 123.76}, "sites": [["Co", "8f", 0.0666, 0.2392, 0.4962], ["Ge", "4e", 0, 0.6186, 0.25], ["Ge", "8f", 0.1855, 0.103, 0.2806]], "relaxed_in": "r²SCAN", "starting_structure": "a calculated one from the Open Quantum Materials Database"}, "values": {"mean_charges_e": {"Co": -0.27, "Ge": 0.18}, "charges_of_unlike_sites_e": {"Ge1": 0.21, "Ge2": 0.16}, "mean_basin_volumes_Å3": {"Co": 12.2, "Ge": 16.3}}, "ground_state": {"method": "r²SCAN", "program": "our DFT code", "energy_above_hull_meV_per_atom": 99, "magnetic_order": "antiferromagnetic", "kind_of_order_is_decided_in_this_method": false}, "notes_on_the_results": {"notes": ["The remaining notes are on the crystal's structure and ground state.", "The crystal's relaxation began in space group R-3c with 10 atoms in the primitive cell, and didn't keep that symmetry.", "Against the structure on which the magnetic orders were first compared, the lowest one's relaxation strains the crystal by up to 11.0% and shifts atoms by up to 0.24 Å.", "Relaxed from the crystal's structure, a start with parallel spins ends as low or lower, so the magnetic order is in doubt."]}, "run_times": {"this_property": ["Our DFT code, r²SCAN single point with Bader charges (20 atoms, 320 k-points, spin-polarised): 99 s on 16 vCPUs (AMD EPYC)."]}}